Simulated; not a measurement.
{"formula": "Sc2AsS", "space_group": "R-3m", "property": "surface energy and work function", "of": {"face": "(1 0 -1 4)", "termination": "Sc2AsS, with Sc2AsS at 2.67 Å beneath it as cut"}, "method": {"name": "r²SCAN on a slab", "program": "dft", "known_error": "In our r²SCAN tests, work functions were 0.2 eV too low on average and up to 0.7 (37 faces of 16 crystals), and five elements' mean surface energies within 21% of measurement; compounds' are untested."}, "notes": ["The surface stress is rough: in our test on one face of a metal, it went from 0.8 to 1.9 N/m with the mesh and the thickness.", "The cut breaks 7.0 Sc–As (2.68 Å) and 7.0 Sc–S (2.67 Å) bonds per nm², for the two new faces together.", "The slab is bare and stoichiometric. A learned potential (PET-OMat) chose its cut and starting positions, from which r²SCAN relaxed it. A reconstruction may have been missed, and no other thickness was tried."], "values": {"surface_energy_J_per_m2": 0.66, "work_function_eV": 3.25, "tensile_surface_stress_averaged_over_directions_N_per_m": 1.9, "outer_atoms_move_out_from_slab_middle_A": {"Sc": -0.15, "As": 0.2, "S": 0.05}}, "structure": {"cell": {"a": 3.784, "c": 18.509}, "sites": [["Sc", "6c", 0, 0, 0.2496], ["As", "3a", 0, 0, 0], ["S", "3b", 0, 0, 0.5]], "relaxed_in": "r²SCAN", "starting_structure": "a calculated one from the Alexandria database", "slab": {"atoms": 24, "thickness_A": 16.0, "surface_cell": {"a": 3.78, "b": 7.56, "gamma": 90.0}}}, "ground_state": {"method": "r²SCAN", "program": "dft", "energy_above_hull_meV_per_atom": 6, "magnetic_order": "none"}, "run_times": {"this_property": ["The learned potential PET-OMat, first guess at the structure, which DFT may not use (4 atoms): 7 s on 4 vCPUs (Intel Xeon).", "The learned potential PET-OMat, screening and relaxations of candidate slabs, 3 runs (at most 112 atoms): from 16 s (1 face) to 72 s (13 faces) on 16 vCPUs, summing to 1.8 min.", "r²SCAN relaxation in a fixed cell (24 atoms, 50 k-points, cell with vacuum, 4 steps): 33 s on 16 vCPUs (AMD EPYC).", "r²SCAN single point (24 atoms, 120 k-points, cell with vacuum): 40 s on 16 vCPUs (Intel Xeon).", "r²SCAN single point (4 atoms, 3,000 k-points): 33 s on 4 vCPUs (AMD EPYC 9R45).", "r²SCAN relaxation in a fixed cell, 3 runs (cell with vacuum): from 37 s (24 atoms, 60 k-points, 5 steps) to 1.9 min (40 atoms, 30 k-points, 5 steps) on 16 vCPUs (Intel Xeon), summing to 3.9 min.", "r²SCAN single point, 5 runs: from 26 s (8 atoms, 1,485 k-points) to 81 s (20 atoms, 135 k-points, cell with vacuum) on 16 vCPUs (Intel Xeon), summing to 4.1 min.", "r²SCAN single point (4 atoms, 2,835 k-points): 58 s on 4 vCPUs (Intel Xeon).", "Together these used 3.0 vCPU-hours.", "These runs were for 4 cuts of its faces together."]}}